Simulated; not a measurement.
{"formula": "Ti3Ru4Zn", "space_group": "P4/mmm", "property": "plasma frequency and Fermi velocity", "method": {"name": "r²SCAN", "program": "The DFT code and BoltzTraP2 26.3.1", "known_error": "In our tests on 28 metals, its plasma frequencies missed the measured ones by 13% in the median and were mostly too high, most of all in the magnets Fe and FeSn, at 1.7 and 2.6 times the measured."}, "notes": ["BoltzTraP2 interpolated the bands from 180 irreducible k-points. The sums over the Fermi surface are at 300 K, without spin–orbit coupling. The plasma frequency is Drude's, unscreened. All electrons are taken to have one mean free path λ, which isn't calculated. Correlations that make electrons heavier are left out."], "values": {"plasma_frequency_eV": 4.69, "rms_fermi_velocity_1e5_m_per_s": 5.03, "resistivity_times_mean_free_path_1e-16_ohm_m2": 12.2, "lowest_plasma_frequency_eV": 4.52, "highest_plasma_frequency_eV": 4.78, "resistivity_times_mean_free_path_along_best_axis_1e-16_ohm_m2": 12.2, "resistivity_times_mean_free_path_along_worst_axis_1e-16_ohm_m2": 12.2}, "structure": {"cell": {"a": 3.065, "c": 12.042}, "sites": [["Ti", "1a", 0, 0, 0], ["Ti", "2g", 0, 0, 0.2584], ["Ru", "2h", 0.5, 0.5, 0.1254], ["Ru", "2h", 0.5, 0.5, 0.3749], ["Zn", "1b", 0, 0, 0.5]], "relaxed_in": "r²SCAN", "starting_structure": "a calculated one from the Alexandria database"}, "ground_state": {"method": "r²SCAN", "program": "dft", "energy_above_hull_meV_per_atom": 8, "magnetic_order": "none"}, "notes_on_the_results": {"notes": ["The plasma frequency is 4.78 eV in the ab plane and 4.52 along c, with a root mean square of 4.69. On their own k-mesh, these sums have 0.47 states per eV and atom at the Fermi level."]}, "run_times": {"this_property": ["r²SCAN single point with band energies, 2 runs (8 atoms, 392 k-points): 22 s (bands at 84 k-points) and 37 s (bands at 180 k-points) on 4 vCPUs (Intel Xeon).", "r²SCAN single point with band energies (8 atoms, 392 k-points, bands at 320 k-points): 13 s on 16 vCPUs (Intel Xeon).", "BoltzTraP2, band interpolation and Boltzmann transport, 2 runs (8 atoms, 8 bands): 8 s (84 irreducible k-points) and 10 s (180 irreducible k-points) on 4 vCPUs (AMD EPYC).", "Together these used 8.6 vCPU-minutes."]}}